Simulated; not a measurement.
{"formula": "Ti3Cu4Si4", "space_group": "Immm", "property": "magnetocrystalline anisotropy and orbital moments", "method": {"name": "r²SCAN with spin–orbit coupling, in the projected form, by second variation, summed by tetrahedra", "program": "dft", "known_error": "On 20 ferromagnetic metals in our tests, given their measured structures and orders, it had the measured easy direction for 16 and the anisotropy constant within a factor of two for 10, but another order can reverse its sign. r²SCAN has no unique form for spins that can tilt. On 60 random magnets with small cells, in the DFT code but with smearing, older PAW data and coarser k-meshes, the spin–orbit part in its multicollinear form, which we trust less, differed from the projected form's by a median of 21%, and had the other sign for 6. In the projected form, second variation came within 10% of self-consistent runs for 56 of the 58 of those that had both."}, "notes": ["The anisotropy is for 0 K, and includes the dipolar energy. We haven't tested the orbital moments against measurements.", "An element's sites are numbered as they come in the structure."], "caution": "The crystal's structure or ground state is in some doubt; see the notes after the results.", "structure": {"cell": {"a": 3.765, "b": 6.336, "c": 12.487}, "sites": [["Ti", "2a", 0, 0, 0], ["Ti", "4j", 0.5, 0, 0.3813], ["Cu", "8l", 0, 0.3044, 0.3269], ["Si", "4h", 0, 0.1915, 0.5], ["Si", "4i", 0, 0, 0.2174]], "relaxed_in": "r²SCAN", "starting_structure": "a calculated one from the Alexandria database"}, "values": {"anisotropy_constant_MJ_per_m3": 0.0092, "anisotropy_energy_meV_per_magnetic_atom": 0.0029, "easy_axis": "b", "hard_axis": "c", "direction_is_clear_of_the_k_point_error": true, "spin_magnetisation_T": 0.1, "orbital_moments_μB": {"spins along b": {"Ti1": -0.007, "Ti2": -0.005}, "spins along a": {"Ti1": -0.009, "Ti2": -0.007}}}, "ground_state": {"method": "r²SCAN", "program": "dft", "energy_above_hull_meV_per_atom": 21, "magnetic_order": "ferromagnetic"}, "notes_on_the_results": {"notes": ["Spin–orbit coupling is added to the collinear state by second variation. In r²SCAN the spin moments within atomic spheres are Ti1 0.41, Ti2 0.30 μB.", "The easiest direction is b. Spins along a cost 0.0029 meV per magnetic atom more, and along c, the hardest, 0.0030. The barrier between the first two is K = 0.0092 MJ/m³, to within about 0.0019 from the k-points and how they are summed.", "In meV per magnetic atom, the energy along a less that along b is made of +0.0020 from spin–orbit coupling in second variation with smearing, +0.0006 from removing the smearing and +0.0002 from the dipolar fields between the atoms (without a sample's shape). Half the change in each element's spin–orbit energy is Ti +0.0027, Cu −0.0004, Si −0.0003. That splits what two elements cause together equally between them, and would add up to the first part if second order were exact.", "Orbital moments are means over a site's atoms, projected on orthogonalised (Löwdin) atomic orbitals, in second variation, and positive where parallel to the atom's spin.", "The anisotropy field 2|K|/M would be 0.234 T and the hardness 1.09, but no field, magnetic hardness or energy product is given as a value where μ₀M is under 0.2 T.", "The dipolar part is summed over the spin density of the run without spin–orbit coupling. It leaves out each atom's field on itself, taking an atom to be all the points that lie nearest to it. With touching spheres as the atoms, it would be +0.0003 meV per magnetic atom, in place of +0.0002.", "In its projected form, r²SCAN sees the spin density only along the direction that is being tested, so a tilt of the spins away from that direction has no exchange field.", "The finest k-mesh has 2,400 points. The directions' energies are summed on it by tetrahedra, which have no smearing but converge more slowly with the k-mesh. The density, the spin and orbital moments and the elements' shares have a Gaussian smearing of 0.1 eV. The PAW data and the cutoff, of 495 eV, are the defaults of the DFT code.", "The remaining notes are on the crystal's structure and ground state.", "DFT often gives a metal weak moments that the real one lacks, so this one's may not be real."]}, "run_times": {"this_property": ["r²SCAN single point (11 atoms, 300 k-points, spin-polarised): 39 s on 4 vCPUs (Intel Xeon).", "NumPy and SciPy, dipolar sum over the spin density: 7 s on 4 vCPUs (Intel Xeon).", "r²SCAN single point with force-theorem magnetic anisotropy, continued from the converged state (11 atoms, 300 k-points, 2,400-point k-mesh for the non-self-consistent bands, spin-polarised): 8.5 min on 4 vCPUs (Intel Xeon).", "Together these used 37 vCPU-minutes."]}}